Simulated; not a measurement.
{"formula": "BaPd2As2", "space_group": "I4/mmm", "property": "plasma frequency and Fermi velocity", "method": {"name": "r²SCAN", "program": "The DFT code and BoltzTraP2 26.3.1", "known_error": "In our tests on 28 metals, its plasma frequencies missed the measured ones by 13% in the median and were mostly too high, most of all in the magnets Fe and FeSn, at 1.7 and 2.6 times the measured."}, "notes": ["BoltzTraP2 interpolated the bands from 180 irreducible k-points. The sums over the Fermi surface are at 300 K, without spin–orbit coupling. The plasma frequency is Drude's, unscreened. All electrons are taken to have one mean free path λ, which isn't calculated. Correlations that make electrons heavier are left out."], "caution": "The crystal's structure or ground state is in some doubt; see the notes after the results.", "structure": {"cell": {"a": 4.5, "c": 10.506}, "sites": [["Ba", "2a", 0, 0, 0], ["Pd", "4d", 0, 0.5, 0.25], ["As", "4e", 0, 0, 0.37]], "relaxed_in": "r²SCAN", "starting_structure": "a calculated one from the Materials Project"}, "values": {"plasma_frequency_eV": 4.74, "rms_fermi_velocity_1e5_m_per_s": 6.57, "resistivity_times_mean_free_path_1e-16_ohm_m2": 14.7, "lowest_plasma_frequency_eV": 4.29, "highest_plasma_frequency_eV": 5.54, "resistivity_times_mean_free_path_along_best_axis_1e-16_ohm_m2": 11.5, "resistivity_times_mean_free_path_along_worst_axis_1e-16_ohm_m2": 17.0}, "ground_state": {"method": "r²SCAN", "program": "dft", "energy_above_hull_meV_per_atom": 25, "magnetic_order": "none"}, "notes_on_the_results": {"notes": ["The plasma frequency is 4.29 eV in the ab plane and 5.54 along c, with a root mean square of 4.74.", "The resistivity times λ is 17.0 × 10⁻¹⁶ Ω m² in the ab plane and 11.5 along c, with a harmonic mean of 14.7.", "The remaining notes are on the crystal's structure and ground state.", "The crystal lies 25 meV per atom above another structure of this formula, one from the Materials Project in space group I4/mmm too but with its atoms arranged differently."]}, "run_times": {"this_property": ["r²SCAN single point with band energies, 3 runs (5 atoms, 400 k-points): from 14 s (bands at 84 k-points) to 19 s (bands at 320 k-points) on 4 vCPUs (AMD EPYC), summing to 50 s.", "BoltzTraP2, band interpolation and Boltzmann transport, 2 runs (5 atoms, 4 bands): 7 s (84 irreducible k-points) and 7 s (180 irreducible k-points) on 4 vCPUs (Intel Xeon).", "Together these used 4.3 vCPU-minutes."]}}